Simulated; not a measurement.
{"formula": "Na2Sr3US6", "space_group": "C2/m", "property": "altermagnetism and spin splitting", "method": {"name": "r²SCAN+rVV10", "program": "dft", "known_error": "Its classing of a given order agreed with a second analysis for all 137 antiferromagnets in our tests, so it is as sure as the calculated order and structure."}, "notes": ["These values belong to the calculated collinear order, which may well not be the real one, and another order would have others.", "The values leave out spin–orbit coupling.", "The remaining notes are on the crystal's structure and ground state.", "A partly filled 5f shell has several states in r²SCAN, and a calculation can end in one that is up to 0.1 eV per atom above the lowest, with another gap and another ranking of the magnetic orders.", "The moments on uranium are the spins alone, without the orbital moment, which opposes the spin and is usually as large or larger. The real moments on uranium, and their order, may be quite different, or they may vanish.", "r²SCAN puts the filled 5f levels of uranium too high and the empty ones too low, so the real gap may be much wider than r²SCAN's.", "r²SCAN+rVV10 can choose the wrong magnetic order, or give one to a crystal that really has none."], "values": {"is_altermagnet": false, "largest_spin_moment_within_a_sphere_μB": 1.93}, "structure": {"cell": {"a": 7.182, "b": 12.431, "c": 7.118, "beta": 109.43}, "sites": [["Na", "4g", 0, 0.1657, 0], ["Sr", "2c", 0, 0, 0.5], ["Sr", "4h", 0, 0.3275, 0.5], ["U", "2b", 0, 0.5, 0], ["S", "4i", 0.2683, 0, 0.2363], ["S", "8j", 0.2367, 0.3428, 0.2368]], "relaxed_in": "r²SCAN+rVV10", "starting_structure": "a calculated one from the Alexandria database"}, "ground_state": {"method": "r²SCAN+rVV10", "program": "dft", "energy_above_hull_meV_per_atom": 31, "magnetic_order": "antiferromagnetic"}, "notes_on_the_results": {"notes": ["In the calculated order, spins are opposed in all of the U–U pairs at 7.12 Å and in 2/3 at 7.18 Å. The real crystal's pattern can be another.", "It isn't an altermagnet, since a translation takes one spin's atoms to the other's, which makes the two spins' bands the same at every k-point. None of the orders that were searched is one."]}}